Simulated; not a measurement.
{"formula": "Mn2B", "space_group": "Fddd", "property": "vacancy", "of": {"defect": "Mn vacancy", "site": ["Mn", "16f", 0.125, 0.2936, 0.125], "charge": 0}, "method": {"name": "r²SCAN supercell, relaxed in a fixed cell", "program": "dft", "known_error": "In 25 pure metals the vacancy's energy was 0.3 eV from the measured one on average and up to 1.1 eV off; no alloy or metallic compound was checked, and of magnetic compounds only two oxides, whose O vacancies were 0.3 and 0.9 eV too high."}, "notes": ["It is in an antiferromagnetic supercell of 108 atoms that repeats every 9.6 Å.", "An element's sites are numbered in the order in which the structure lists them.", "The remaining notes are on the crystal's structure and ground state.", "r²SCAN can give a metal moments that are too large, or that the real one lacks, and can choose the wrong order."], "caution": "Some of these results are doubtful; see the notes after them.", "structure": {"origin_choice": 2, "cell": {"a": 4.152, "b": 7.274, "c": 14.564}, "sites": [["Mn", "16f", 0.125, 0.2936, 0.125], ["Mn", "16g", 0.125, 0.125, 0.5436], ["B", "16g", 0.125, 0.125, 0.0003]], "relaxed_in": "r²SCAN", "starting_structure": "a calculated one from the Open Quantum Materials Database"}, "values": {"formation_energy_with_its_atom_put_in_its_element_eV": 2.45, "the_same_with_no_atom_moved_eV": 2.82, "element_as": "antiferromagnetic δ-Mn (space group Im-3m, lower in r²SCAN than its usual form)", "change_of_net_moment_muB": 5.8}, "ground_state": {"method": "r²SCAN", "program": "dft", "energy_above_hull_meV_per_atom": 37, "magnetic_order": "antiferromagnetic"}, "notes_on_the_results": {"notes": ["Of the sites that DFT relaxed, the cheapest is Mn1.", "Relaxing moves the nearest atoms: 4 B by 0.10 Å inwards; 3 Mn by 0.12 Å inwards on average.", "A learned potential (PET-OMat) gave DFT its first guesses, and found no other low minimum by pushing the atoms around this vacancy. Also relaxed: Mn2, 0.02 eV higher (its largest move is Mn's 0.13 Å).", "The crystal lies above a mixture that has elemental Mn, so Mn's chemical potential in it may be above the element's, which would raise the energy by as much."]}, "run_times": {"this_property": ["The learned potential PET-OMat, relaxations of a supercell with a vacancy (107 atoms, 2 defect positions): 35 s on 16 vCPUs (Intel Xeon).", "r²SCAN relaxation in a fixed cell, 3 runs (16 k-points, spin-polarised): from 3.9 min (108 atoms, 4 steps) to 11 min (107 atoms, 7 steps) on 16 vCPUs (AMD EPYC), summing to 22 min.", "r²SCAN single point, 4 runs (spin-polarised): from 14 s (12 atoms, 144 k-points) to 4.5 min (107 atoms, 16 k-points) on 16 vCPUs (AMD EPYC), summing to 9.6 min.", "r²SCAN single point, 2 runs (107 atoms, 144 k-points, spin-polarised): 11 to 22 min each on 32 vCPUs.", "Together these used 26 vCPU-hours.", "Its runs, timed or not, include those on the perfect crystal, but not any shared ones behind its element's energy."]}}